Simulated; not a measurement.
{"material": "amorphous SiO₂/largely crystalline HfO₂ with an oxide layer of 50% La and 50% Lu, at 10.9×10¹⁴ cations/cm²", "family": "thinner and thicker dipole layers between amorphous silica and largely crystalline hafnia", "design": {"dopant": "La", "codopant": "Lu", "share": 50, "cations": 12}, "added_cations_1e14_per_cm2": {"La": 5.44, "Lu": 5.44}, "method": "Learned potentials made this structure. NEP89 quenched the two films, and PET-MAD relaxed them, and then, with every mass set to 25 u, melted the middle of the stack at 5000 K, held it at 3200 K for 4.5 ps, cooled it to 1400 K in 9 ps and then to 100 K, and relaxed it. r²SCAN at 500 eV (PAW, Γ point, dipole correction) then relaxed it for up to 12 steps, towards 0.12 eV/Å. Atoms tagged 0 stayed where the potentials put them, and those tagged 2 moved as one body. The undoped stacks' and crystalline oxides' values were calculated beforehand in the DFT code, with the same PAW files. A threshold shift is the vacuum step of a blank, which is the same stack with a layer of HfO₂, less this stack's. The blank's layer has as many cations as this one. What HSE06 adds to the blank is taken from a blank with eight. No cell was tested for whether bonds still join the silica to the hafnia.", "check_against_measurements": "At this dose the method failed its check. With La, Al and Y, mean shifts from the blank were 0.37 V off, where predicting no shift gives 0.29, though the three came out in the measured order. From the stack with no layer, which wasn't the check's zero, they were 0.20 V off. The measured values were interpolated or scaled from other doses, and the other elements and quantities are unchecked at this one. Measured with La alone, in other stacks: −55 mV for each 10¹⁴/cm² (Suarez-Segovia et al., IEEE Electron Device Letters), and −0.35 V from a cap of unknown dose (Sato et al., VLSI Symposium 2008). No measured shift was compared for Lu.", "limits": "There is no silicon channel, gate metal or fixed charge, and the layer was put at the interface by hand. The potentials have no explicit long-range electrostatics. PET-MAD's energies favour large dipoles more than r²SCAN's do, so it probably exaggerates differences between layers. The slab's free faces can set its gap. The melt's height is fixed by an assumed volume for each oxide, which the added thickness mostly repeats.", "note": "This is one small glass. Its step scatters from glass to glass by 0.6 to 1.2 V, depending on the layer, so only the mean of many is a prediction. A state's shares are as the DFT code divides it among the atoms, and another division would give other shares.", "zero_of_the_shifts": "The blank only adds HfO₂ to HfO₂, which should shift nothing, yet its vacuum step lies 0.41 ± 0.05 V from that of the stack with no layer, for an unknown cause. So the zero of these shifts is unsure by about that much, and those from the blank were mostly more negative than the measured ones.", "threshold_shift_of_all_cells_V": {"mean": -0.626, "standard_error": 0.07, "cells": 127, "mean_from_the_stack_with_no_layer": -0.213}, "r2SCAN": {"vacuum_step_hafnia_less_silica_eV": -1.886, "slab_gap_eV": 3.604, "highest_filled_state_shares": {"Si": 0.03, "O": 0.94, "Hf": 0.0, "Lu": 0.03, "La": 0.0}, "lowest_empty_state_shares": {"Si": 0.0, "O": 0.24, "Hf": 0.18, "Lu": 0.0, "La": 0.57}, "threshold_shift_V": -0.107, "largest_force_left_eV_per_angstrom": 0.409, "dopants": {"La": {"effective_coordination_number": 5.29, "oxygen_bond_angstrom": 2.451, "share_of_its_oxygens_on_Si": 0.52, "share_of_its_oxygens_on_Hf": 0.55}, "Lu": {"effective_coordination_number": 5.1, "oxygen_bond_angstrom": 2.2, "share_of_its_oxygens_on_Si": 0.38, "share_of_its_oxygens_on_Hf": 0.66}}, "Si_O_Si_bridges": 39, "oxygens_on_one_Si": 19, "O_O_bonds": 0}, "structure_from_the_learned_potentials": {"cell_angstrom": [10.5, 10.5, 31.0], "elements": "Si Si Si O O Si O Si O O O O O Si O Si O Si O O O Si O O Si O O O O O Si Si Si O Si Si O Si O O O O Si O Si O O O O O Si Si O O O Si Si O O O Si O O Si O O O O O O O O O O Hf O Hf Hf Hf O O Hf O O O O O O Hf Hf O Hf Hf O O Hf Hf O O Hf Hf Hf O O O Hf O Hf O Hf Hf O O O O O Hf O O Hf O O O O O O O O O O Hf O O O O O Hf O O Hf O O O Hf Lu La O O O O Lu La Lu O O Lu Lu La La La O O O O O O O O O O O La Lu O", "tags": "011111111000010101011101111100100011001111100111110000000001000010010111211122221121122112212122121221212111221211121122111121211211222121222221111111111111111111111111111111", "positions_angstrom": [[6.223, 4.49, 6.648], [6.33, 4.391, 9.739], [8.481, 2.389, 10.863], [4.627, 10.353, 13.221], [4.922, 5.579, 21.974], [0.321, 10.138, 14.281], [0.628, 5.071, 9.71], [5.854, 6.389, 13.035], [6.668, 7.126, 11.836], [4.187, 0.811, 5.997], [7.568, 8.087, 6.099], [6.368, 3.982, 8.176], [7.666, 4.291, 5.9], [3.508, 7.242, 11.434], [9.73, 7.758, 7.58], [4.118, 0.887, 12.063], [4.166, 2.169, 8.191], [0.634, 7.384, 15.424], [9.373, 4.705, 7.834], [7.884, 0.922, 10.479], [3.015, 3.927, 12.358], [10.411, 4.909, 13.868], [4.89, 8.663, 6.452], [10.217, 0.78, 15.246], [4.185, 7.134, 19.221], [6.775, 5.909, 9.823], [2.177, 7.774, 15.798], [8.912, 4.881, 14.37], [3.679, 10.112, 8.291], [10.27, 10.38, 7.308], [7.24, 10.244, 9.528], [9.988, 9.17, 8.321], [6.169, 7.696, 6.908], [6.127, 0.39, 8.472], [6.239, 7.449, 10.129], [4.58, 3.801, 12.099], [9.416, 6.224, 5.55], [9.2, 7.764, 6.045], [9.806, 2.888, 10.001], [2.349, 6.214, 11.073], [2.797, 8.617, 11.876], [10.257, 8.593, 14.742], [0.73, 6.064, 11.029], [8.571, 9.499, 8.998], [10.389, 3.931, 8.847], [4.271, 6.934, 12.892], [6.705, 9.106, 10.607], [7.371, 3.484, 10.572], [4.595, 7.381, 10.286], [10.305, 10.153, 12.7], [9.216, 4.729, 6.204], [3.746, 9.859, 6.67], [6.428, 7.874, 8.531], [5.076, 3.48, 6.042], [2.205, 9.547, 6.13], [0.645, 10.102, 5.974], [0.906, 2.618, 6.305], [0.977, 9.071, 8.942], [0.717, 1.18, 5.502], [4.918, 4.099, 10.514], [3.995, 2.358, 6.571], [5.842, 6.102, 6.609], [2.51, 2.918, 6.179], [4.596, 0.791, 8.954], [4.664, 0.696, 10.538], [0.59, 2.769, 7.925], [10.373, 3.712, 5.628], [0.166, 5.068, 12.218], [10.183, 8.895, 5.279], [5.632, 4.781, 12.952], [2.505, 0.879, 11.826], [4.917, 2.251, 12.535], [9.693, 4.649, 23.899], [8.65, 10.155, 18.755], [9.429, 2.985, 21.536], [4.092, 5.495, 19.205], [0.944, 0.514, 24.192], [6.192, 8.422, 25.289], [2.688, 3.176, 25.291], [6.192, 9.896, 23.899], [4.511, 9.21, 15.839], [8.82, 10.074, 20.766], [6.192, 1.924, 23.706], [2.239, 1.516, 19.535], [4.286, 0.569, 22.1], [4.44, 1.879, 25.664], [0.942, 1.884, 25.664], [7.241, 8.764, 20.552], [5.538, 4.449, 20.411], [9.692, 3.178, 25.291], [2.694, 9.899, 23.905], [9.703, 6.521, 21.147], [6.189, 3.175, 25.29], [7.393, 5.142, 17.009], [0.942, 7.132, 25.664], [9.695, 8.427, 25.293], [5.999, 1.573, 21.625], [2.693, 1.926, 23.706], [1.244, 0.244, 22.022], [4.442, 0.512, 24.19], [4.44, 5.761, 24.184], [6.373, 9.401, 18.616], [6.195, 7.173, 23.702], [2.867, 0.791, 16.975], [7.938, 1.88, 25.662], [5.742, 3.908, 16.719], [4.784, 5.553, 16.13], [2.416, 1.802, 21.492], [7.943, 7.13, 25.658], [0.942, 5.766, 24.188], [6.247, 7.152, 21.539], [0.938, 4.326, 25.717], [6.247, 3.133, 18.614], [0.973, 6.34, 21.944], [0.778, 4.068, 17.613], [4.441, 4.321, 25.712], [7.703, 1.707, 18.5], [10.154, 8.629, 20.927], [9.698, 1.929, 23.707], [2.693, 8.425, 25.291], [0.865, 3.014, 21.688], [0.826, 9.508, 17.674], [9.238, 1.649, 20.078], [4.4, 2.704, 20.727], [7.94, 4.322, 25.713], [5.386, 7.612, 18.204], [9.695, 9.899, 23.904], [7.893, 0.697, 22.134], [9.472, 4.574, 20.346], [6.191, 4.646, 23.899], [2.937, 9.324, 17.243], [6.264, 2.572, 15.38], [4.444, 7.128, 25.658], [2.691, 7.176, 23.704], [9.703, 7.178, 23.705], [10.286, 6.884, 16.71], [7.941, 5.761, 24.186], [7.068, 3.28, 21.299], [2.689, 4.649, 23.902], [7.942, 0.511, 24.191], [4.444, 9.569, 25.716], [7.941, 9.571, 25.716], [0.944, 9.575, 25.721], [9.646, 8.425, 17.96], [6.445, 6.908, 16.383], [0.799, 1.642, 17.506], [6.399, 0.676, 19.876], [4.389, 7.85, 20.684], [6.531, 0.529, 17.299], [0.53, 3.434, 14.188], [4.159, 1.594, 18.63], [2.639, 5.283, 17.184], [9.363, 4.907, 18.02], [9.055, 2.333, 12.35], [0.864, 6.099, 14.469], [5.68, 0.492, 15.158], [3.432, 8.742, 14.062], [2.099, 8.474, 21.684], [8.035, 8.967, 12.828], [1.117, 2.709, 12.095], [6.631, 6.031, 19.988], [1.907, 10.083, 14.376], [7.721, 8.383, 17.291], [2.761, 7.61, 18.584], [3.902, 3.307, 17.338], [4.367, 9.906, 18.617], [0.031, 7.496, 11.187], [6.548, 7.145, 14.275], [7.99, 6.207, 22.14], [7.422, 0.026, 14.176], [9.606, 6.84, 19.133], [8.594, 2.484, 14.638], [1.091, 9.388, 11.02], [8.918, 2.673, 17.309]]}, "structure_after_r2SCAN": {"cell_angstrom": [10.5, 10.5, 31.0], "elements": "Si Si Si O O Si O Si O O O O O Si O Si O Si O O O Si O O Si O O O O O Si Si Si O Si Si O Si O O O O Si O Si O O O O O Si Si O O O Si Si O O O Si O O Si O O O O O O O O O O Hf O Hf Hf Hf O O Hf O O O O O O Hf Hf O Hf Hf O O Hf Hf O O Hf Hf Hf O O O Hf O Hf O Hf Hf O O O O O Hf O O Hf O O O O O O O O O O Hf O O O O O Hf O O Hf O O O Hf Lu La O O O O Lu La Lu O O Lu Lu La La La O O O O O O O O O O O La Lu O", "tags": "011111111000010101011101111100100011001111100111110000000001000010010111211122221121122112212122121221212111221211121122111121211211222121222221111111111111111111111111111111", "positions_angstrom": [[6.223, 4.49, 6.648], [6.246, 4.39, 9.743], [8.458, 2.44, 10.862], [4.445, 10.401, 13.165], [4.546, 5.88, 21.84], [0.057, 10.354, 14.269], [0.688, 5.094, 9.594], [5.745, 6.509, 12.981], [6.584, 7.232, 11.8], [4.187, 0.811, 5.997], [7.568, 8.087, 6.099], [6.368, 3.982, 8.176], [7.666, 4.291, 5.9], [3.411, 7.344, 11.34], [9.73, 7.758, 7.58], [3.979, 0.975, 12.02], [4.166, 2.169, 8.191], [0.242, 7.658, 15.33], [9.373, 4.705, 7.834], [7.902, 0.934, 10.494], [2.929, 4.037, 12.485], [9.967, 5.304, 13.609], [4.89, 8.663, 6.452], [10.166, 1.262, 14.943], [3.797, 7.439, 19.128], [6.666, 5.91, 9.859], [1.827, 7.846, 15.672], [8.407, 5.127, 13.814], [3.679, 10.112, 8.291], [10.27, 10.38, 7.308], [7.254, 10.276, 9.508], [9.988, 9.17, 8.321], [6.169, 7.696, 6.908], [6.127, 0.39, 8.472], [6.176, 7.479, 10.11], [4.473, 3.889, 12.12], [9.416, 6.224, 5.55], [9.2, 7.764, 6.045], [9.766, 2.945, 10.011], [2.304, 6.252, 11.036], [2.666, 8.706, 11.783], [9.856, 9.056, 15.155], [0.696, 6.091, 10.889], [8.571, 9.499, 8.998], [10.389, 3.931, 8.847], [4.16, 7.042, 12.805], [6.632, 9.176, 10.562], [7.269, 3.46, 10.583], [4.525, 7.475, 10.223], [10.016, 10.081, 12.741], [9.216, 4.729, 6.204], [3.746, 9.859, 6.67], [6.428, 7.874, 8.531], [5.076, 3.48, 6.042], [2.205, 9.547, 6.13], [0.645, 10.102, 5.974], [0.906, 2.618, 6.305], [0.977, 9.071, 8.942], [0.717, 1.18, 5.502], [4.82, 4.117, 10.528], [3.995, 2.358, 6.571], [5.842, 6.102, 6.609], [2.51, 2.918, 6.179], [4.596, 0.791, 8.954], [4.594, 0.744, 10.541], [0.59, 2.769, 7.925], [10.373, 3.712, 5.628], [0.058, 5.101, 12.055], [10.183, 8.895, 5.279], [5.53, 4.896, 12.941], [2.371, 1.036, 11.837], [4.785, 2.319, 12.561], [9.294, 4.961, 23.751], [8.331, 10.454, 18.587], [9.046, 3.366, 21.374], [3.72, 5.801, 19.102], [0.544, 0.826, 24.044], [5.793, 8.735, 25.141], [2.289, 3.488, 25.144], [5.793, 10.208, 23.752], [4.231, 9.366, 15.772], [8.44, 10.377, 20.608], [5.793, 2.236, 23.559], [1.901, 1.795, 19.375], [3.898, 0.882, 21.959], [4.041, 2.191, 25.516], [0.543, 2.196, 25.516], [6.856, 9.07, 20.405], [5.167, 4.747, 20.296], [9.293, 3.49, 25.144], [2.294, 10.211, 23.758], [9.296, 6.917, 20.982], [5.79, 3.487, 25.143], [7.022, 5.481, 16.839], [0.543, 7.444, 25.517], [9.296, 8.739, 25.145], [5.625, 1.857, 21.481], [2.294, 2.239, 23.558], [0.875, 0.578, 21.874], [4.043, 0.824, 24.043], [4.041, 6.073, 24.037], [6.004, 9.712, 18.48], [5.796, 7.485, 23.554], [2.613, 1.081, 16.77], [7.539, 2.192, 25.515], [5.353, 4.243, 16.602], [4.378, 5.871, 15.991], [2.038, 2.123, 21.324], [7.544, 7.442, 25.51], [0.542, 6.078, 24.041], [5.874, 7.462, 21.397], [0.539, 4.638, 25.57], [5.893, 3.457, 18.485], [0.548, 6.65, 21.78], [0.414, 4.381, 17.63], [4.042, 4.633, 25.565], [7.358, 2.029, 18.35], [9.775, 8.977, 20.924], [9.299, 2.241, 23.56], [2.294, 8.737, 25.143], [0.481, 3.34, 21.512], [0.51, 9.853, 17.536], [8.819, 1.986, 19.961], [4.02, 3.006, 20.593], [7.541, 4.634, 25.566], [5.034, 7.909, 18.169], [9.296, 10.211, 23.757], [7.471, 0.938, 21.991], [9.076, 4.947, 20.176], [5.792, 4.958, 23.751], [2.595, 9.618, 17.089], [5.889, 2.889, 15.309], [4.044, 7.44, 25.51], [2.292, 7.488, 23.557], [9.304, 7.49, 23.558], [9.98, 7.003, 16.599], [7.542, 6.073, 24.039], [6.69, 3.579, 21.191], [2.29, 4.961, 23.755], [7.543, 0.823, 24.044], [4.045, 9.881, 25.568], [7.542, 9.883, 25.569], [0.545, 9.887, 25.574], [9.285, 8.795, 17.62], [5.989, 7.259, 16.295], [0.548, 2.036, 17.348], [6.037, 0.988, 19.72], [3.98, 8.144, 20.592], [6.141, 0.856, 17.185], [0.193, 4.068, 14.41], [3.857, 1.888, 18.486], [2.25, 5.601, 17.109], [9.0, 5.286, 17.904], [8.999, 2.402, 12.369], [0.104, 6.779, 13.989], [5.322, 0.806, 15.088], [3.226, 8.776, 13.988], [1.701, 8.793, 21.542], [7.633, 9.316, 12.833], [1.02, 2.81, 12.562], [6.269, 6.313, 19.874], [1.638, 10.087, 14.334], [7.316, 8.735, 17.097], [2.396, 7.914, 18.45], [3.515, 3.611, 17.213], [3.987, 10.201, 18.497], [-0.018, 7.508, 11.019], [6.33, 7.382, 14.204], [7.612, 6.542, 22.005], [7.142, 0.434, 14.216], [9.204, 7.322, 18.955], [8.222, 2.851, 14.551], [0.893, 9.429, 11.013], [8.581, 2.963, 17.147]]}, "run_times": ["melt and quench of 2 cells with the learned potential PET-MAD, 64 runs (174 atoms): 2,757 to 5,370 s each on 4 vCPUs (AMD EPYC, Intel Xeon).", "r²SCAN relaxation, 128 runs (174 atoms): 119 to 1,285 s each on 16 vCPUs (AMD EPYC, Intel Xeon).", "HSE06 single point, 3 runs (174 atoms): 583 to 1,109 s each on 16 vCPUs (AMD EPYC, Intel Xeon)."]}